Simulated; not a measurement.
{"material": "amorphous Zn₀.₈Si₀.₂O₁.₂ on GaN", "family": "amorphous insulators on GaN and silicon carbide", "design": {"channel": "GaN", "host": "Zn", "guest": "Si", "share": 0.2, "nitrogen": 0}, "what": "one cell of amorphous Zn₀.₈Si₀.₂O₁.₂", "formula": "Zn48O72Si12", "method": "Quenched from the melt with the learned potential PET-MAD, which also gave the vibrations, and relaxed with its cell in r²SCAN (our DFT code). The gap with vibrations is from one snapshot, so its difference from the gap at rest is noisy. A gap is at Γ. It passes over one filled level for every 20 anions, and up to as many empty ones that are spread over fewer than ten atoms. The optical permittivity is from r²SCAN in VASP.", "check_against_measurements": {"summary": "Barriers for holes were compared with 18 photoemission values from three groups, mostly of simple oxides on GaN. A change of insulator within one group's values was 0.63 eV off, against 1.03 eV for predicting no change, but among the metal oxides alone it was hardly better than predicting no change. Barriers for electrons failed the same check (1.6 eV off, no better than no change), and oxynitrides, the interface's own dipole and the other properties are unchecked.", "properties": {"barrier for holes": {"bar": "missed, with an error in a change of 0.63 eV, where 0.5 was allowed and predicting no change gives 1.03", "least_change_taken_as_resolved": "0.65 eV"}}, "failed": {"barrier for electrons": "an error in a change of 1.63 eV, against a bar of 0.50 and 1.60 for predicting no change"}}, "known_limit": "Against 12 measured cases on GaN and SiC, ten of this method's conduction edges were within about 0.8 eV, as often high as low. MgO's was about 3 eV too low, and that of an oxide of Al and Ti 1.5 eV too high. So a change in the barrier for electrons between insulators was no better than predicting none.", "caveats": ["By our own rule, a cell is partly crystallised if its cations' strongest Bragg peak is over half a perfect crystal's. Glassy ones have 0.15 to 0.4 of it, and some lie between.", "The hybrid's gaps of these glasses can miss those of real films by about 2 eV either way. Silica's is 9.9 eV against a measured 8.9 (Afanas'ev and Stesmans, 2000), and MgO's barriers on GaN are 2.3 eV for holes and 0.1 for electrons, against a measured 1.2 and 2.8 (Supardan and colleagues, 2019)."], "quench_ps": 15.3, "partly_crystallised": false, "density_g_cm3": 4.448, "optical_permittivity_zz": 3.26, "gap_ev": {"r2scan": 2.054, "hse06": 3.32, "dielectric_dependent_pbe0": 4.629, "dielectric_dependent_pbe0_with_vibrations": 4.431}, "cations": {"Si": {"anions_around": 4.0, "median_bond_angstrom": 1.63}, "Zn": {"anions_around": 3.917, "median_bond_angstrom": 1.976}}, "largest_force_left_ev_angstrom": 0.054, "structure_from_learned_potential": {"lattice_angstrom": [[11.982, 0.0, 0.0], [0.0, 11.982, 0.0], [0.0, 0.0, 11.982]], "sites_fractional": [["Zn", 0.3388, 0.2606, 0.8124], ["O", 0.8889, 0.3755, 0.436], ["Si", 0.6835, 0.992, 0.1075], ["O", 0.5877, 0.5499, 0.9061], ["O", 0.8372, 0.0729, 0.5615], ["O", 0.5864, 0.6577, 0.497], ["Zn", 0.3767, 0.2578, 0.3479], ["O", 0.5153, 0.4088, 0.6107], ["O", 0.7817, 0.7047, 0.923], ["Si", 0.933, 0.9721, 0.8065], ["Zn", 0.3242, 0.1099, 0.5385], ["O", 0.497, 0.2808, 0.8035], ["Zn", 0.6947, 0.5989, 0.2628], ["Zn", 0.6854, 0.3684, 0.6304], ["Zn", 0.9966, 0.0676, 0.585], ["Zn", 0.245, 0.7124, 0.59], ["Si", 0.7627, 0.347, 0.3872], ["O", 0.0161, 0.1308, 0.2638], ["O", 0.2105, 0.7917, 0.4582], ["Zn", 0.7694, 0.9777, 0.4445], ["O", 0.4148, 0.1934, 0.0175], ["Zn", 0.8301, 0.5982, 0.6326], ["Si", 0.5637, 0.5316, 0.0413], ["Si", 0.4055, 0.3495, 0.5633], ["Si", 0.2784, 0.5137, 0.4068], ["O", 0.1162, 0.0077, 0.4978], ["O", 0.4389, 0.2275, 0.5139], ["Zn", 0.6189, 0.1734, 0.2907], ["O", 0.3995, 0.929, 0.3109], ["O", 0.6463, 0.8668, 0.4721], ["O", 0.7738, 0.7443, 0.5888], ["Zn", 0.127, 0.6226, 0.9923], ["O", 0.0111, 0.7263, 0.9447], ["O", 0.1579, 0.6382, 0.7214], ["Zn", 0.2196, 0.4098, 0.998], ["O", 0.5323, 0.785, 0.9282], ["O", 0.2624, 0.1548, 0.3826], ["O", 0.3607, 0.4081, 0.444], ["O", 0.4316, 0.9351, 0.0322], ["Zn", 0.6873, 0.7569, 0.04], ["Zn", 0.9971, 0.9703, 0.2399], ["Zn", 0.8987, 0.5329, 0.377], ["Zn", 0.8659, 0.7557, 0.4555], ["O", 0.6815, 0.3003, 0.4849], ["O", 0.266, 0.6737, 0.9212], ["Zn", 0.076, 0.2354, 0.1493], ["Zn", 0.2659, 0.0305, 0.2773], ["Zn", 0.2046, 0.7825, 0.8179], ["O", 0.6487, 0.969, 0.9744], ["O", 0.6488, 0.1255, 0.6775], ["O", 0.2359, 0.167, 0.9051], ["O", 0.1814, 0.452, 0.3312], ["O", 0.305, 0.3417, 0.6522], ["O", 0.8339, 0.0596, 0.7748], ["Zn", 0.2099, 0.9515, 0.6114], ["Zn", 0.2847, 0.5593, 0.7944], ["Zn", 0.515, 0.9482, 0.4228], ["O", 0.7031, 0.1867, 0.9339], ["O", 0.4414, 0.0023, 0.556], ["O", 0.4955, 0.9915, 0.8224], ["O", 0.239, 0.1153, 0.6782], ["Zn", 0.5815, 0.1487, 0.8324], ["O", 0.0279, 0.3935, 0.1789], ["Zn", 0.8678, 0.1814, 0.1971], ["O", 0.1783, 0.9089, 0.9219], ["Zn", 0.4979, 0.278, 0.1125], ["Zn", 0.1791, 0.0445, 0.8208], ["Zn", 0.0375, 0.8817, 0.0072], ["O", 0.9563, 0.0039, 0.9351], ["Zn", 0.0403, 0.5085, 0.7918], ["Zn", 0.7534, 0.5399, 0.8546], ["O", 0.6341, 0.0672, 0.4073], ["O", 0.8166, 0.4452, 0.9635], ["Si", 0.5249, 0.9251, 0.9351], ["O", 0.2315, 0.5602, 0.5233], ["O", 0.0419, 0.9988, 0.7296], ["O", 0.818, 0.2655, 0.6783], ["O", 0.7637, 0.2519, 0.2887], ["O", 0.3409, 0.608, 0.3353], ["O", 0.7331, 0.4682, 0.3363], ["O", 0.5882, 0.4005, 0.0633], ["O", 0.2924, 0.8416, 0.6906], ["Zn", 0.3945, 0.7229, 0.0056], ["O", 0.2213, 0.2782, 0.0936], ["Zn", 0.3303, 0.607, 0.1793], ["Zn", 0.2673, 0.9082, 0.0617], ["Zn", 0.8461, 0.1227, 0.9711], ["Zn", 0.5454, 0.6866, 0.7999], ["O", 0.3163, 0.4212, 0.8737], ["O", 0.4387, 0.583, 0.7373], ["O", 0.0751, 0.4719, 0.942], ["O", 0.9126, 0.6147, 0.7803], ["O", 0.5707, 0.7908, 0.6749], ["Si", 0.6421, 0.7639, 0.5591], ["Zn", 0.1622, 0.2758, 0.6363], ["O", 0.3124, 0.7714, 0.1456], ["Si", 0.9018, 0.7234, 0.8628], ["O", 0.4357, 0.5691, 0.0645], ["O", 0.9619, 0.8523, 0.1412], ["Si", 0.2849, 0.1706, 0.0336], ["O", 0.1881, 0.5394, 0.1274], ["O", 0.6426, 0.6157, 0.115], ["O", 0.5887, 0.0691, 0.1659], ["Si", 0.783, 0.1339, 0.6711], ["Zn", 0.4548, 0.9117, 0.6849], ["O", 0.0485, 0.2187, 0.542], ["O", 0.5027, 0.2802, 0.267], ["Zn", 0.9348, 0.3287, 0.5826], ["O", 0.9373, 0.2325, 0.0553], ["O", 0.1536, 0.9154, 0.2705], ["Zn", 0.9379, 0.7264, 0.2222], ["O", 0.9161, 0.8989, 0.3958], ["O", 0.8057, 0.0449, 0.1224], ["Zn", 0.081, 0.5535, 0.5796], ["Zn", 0.5284, 0.5651, 0.6018], ["Zn", 0.2823, 0.8007, 0.3119], ["Zn", 0.0979, 0.1532, 0.4026], ["Zn", 0.7123, 0.332, 0.9756], ["O", 0.6578, 0.8651, 0.1558], ["Zn", 0.9522, 0.395, 0.0253], ["O", 0.7106, 0.5127, 0.6969], ["Zn", 0.5792, 0.1475, 0.5355], ["O", 0.9454, 0.6105, 0.5179], ["O", 0.0519, 0.4133, 0.6634], ["Zn", 0.483, 0.438, 0.8172], ["Si", 0.1024, 0.4941, 0.2269], ["O", 0.9012, 0.8412, 0.7938], ["O", 0.8208, 0.6789, 0.3177], ["O", 0.2496, 0.0645, 0.1124], ["Zn", 0.0806, 0.873, 0.4165], ["O", 0.0207, 0.5928, 0.2697], ["Zn", 0.4911, 0.9333, 0.1839]]}, "structure_after_r2scan": {"lattice_angstrom": [[11.696, 0.032, -0.285], [0.032, 11.951, 0.197], [-0.285, 0.197, 12.367]], "sites_fractional": [["Zn", 0.3359, 0.2434, 0.8078], ["O", 0.8729, 0.392, 0.4139], ["Si", 0.7145, 0.9516, 0.1237], ["O", 0.5691, 0.5492, 0.9016], ["O", 0.8424, 0.08, 0.5628], ["O", 0.5357, 0.6832, 0.5253], ["Zn", 0.3774, 0.261, 0.3538], ["O", 0.5216, 0.4066, 0.6067], ["O", 0.7713, 0.7007, 0.8887], ["Si", 0.9228, 0.9765, 0.8055], ["Zn", 0.3055, 0.1241, 0.5568], ["O", 0.4942, 0.2793, 0.8055], ["Zn", 0.7014, 0.5903, 0.2435], ["Zn", 0.6871, 0.3594, 0.6309], ["Zn", 0.0102, 0.0791, 0.594], ["Zn", 0.2917, 0.6876, 0.6137], ["Si", 0.7441, 0.3496, 0.3683], ["O", 0.0237, 0.1322, 0.2638], ["O", 0.2094, 0.7874, 0.4957], ["Zn", 0.7668, 0.9779, 0.4605], ["O", 0.4188, 0.194, 0.0384], ["Zn", 0.8328, 0.586, 0.6305], ["Si", 0.5605, 0.5293, 0.0351], ["Si", 0.4032, 0.3618, 0.5553], ["Si", 0.2776, 0.5267, 0.4016], ["O", 0.1318, 0.0145, 0.5179], ["O", 0.4278, 0.2337, 0.5182], ["Zn", 0.6193, 0.134, 0.2742], ["O", 0.3993, 0.9178, 0.3215], ["O", 0.6376, 0.8773, 0.4948], ["O", 0.7588, 0.7247, 0.5857], ["Zn", 0.1219, 0.6177, 0.9878], ["O", 0.9997, 0.7219, 0.9411], ["O", 0.1586, 0.6346, 0.7177], ["Zn", 0.214, 0.3866, 0.9821], ["O", 0.5265, 0.7895, 0.9278], ["O", 0.2619, 0.1557, 0.3814], ["O", 0.3708, 0.4226, 0.4316], ["O", 0.4389, 0.958, 0.0252], ["Zn", 0.7025, 0.7459, 0.0151], ["Zn", 0.0317, 0.9781, 0.2223], ["Zn", 0.9139, 0.5437, 0.3729], ["Zn", 0.8503, 0.7482, 0.4601], ["O", 0.6819, 0.3119, 0.4784], ["O", 0.2619, 0.6653, 0.9176], ["Zn", 0.0755, 0.2462, 0.1573], ["Zn", 0.2728, 0.0295, 0.2867], ["Zn", 0.2081, 0.7818, 0.8128], ["O", 0.6621, 0.9459, 0.9958], ["O", 0.6459, 0.1512, 0.6615], ["O", 0.2372, 0.1565, 0.9192], ["O", 0.1806, 0.4659, 0.3241], ["O", 0.3013, 0.3697, 0.6344], ["O", 0.8157, 0.0575, 0.7684], ["Zn", 0.2535, 0.9149, 0.5796], ["Zn", 0.2769, 0.5505, 0.8009], ["Zn", 0.5034, 0.9596, 0.4386], ["O", 0.7046, 0.1792, 0.9339], ["O", 0.4052, 0.9907, 0.5619], ["O", 0.5177, 0.9989, 0.827], ["O", 0.2422, 0.1543, 0.6998], ["Zn", 0.5921, 0.1516, 0.8198], ["O", 0.0301, 0.4069, 0.169], ["Zn", 0.8661, 0.1832, 0.2036], ["O", 0.1757, 0.9047, 0.9123], ["Zn", 0.4949, 0.2936, 0.1255], ["Zn", 0.1771, 0.0512, 0.8178], ["Zn", 0.0361, 0.8724, 0.9999], ["O", 0.9406, 0.9942, 0.9341], ["Zn", 0.0408, 0.5025, 0.7856], ["Zn", 0.741, 0.5398, 0.8455], ["O", 0.626, 0.0704, 0.4169], ["O", 0.8073, 0.4421, 0.952], ["Si", 0.5333, 0.9293, 0.9408], ["O", 0.2347, 0.5647, 0.5155], ["O", 0.0327, 0.0197, 0.7411], ["O", 0.8309, 0.2694, 0.6689], ["O", 0.7551, 0.2389, 0.2917], ["O", 0.328, 0.6333, 0.3335], ["O", 0.68, 0.4494, 0.3013], ["O", 0.5881, 0.3975, 0.0569], ["O", 0.317, 0.8285, 0.7073], ["Zn", 0.3959, 0.7141, 0.9963], ["O", 0.2197, 0.2728, 0.0944], ["Zn", 0.3307, 0.6294, 0.1788], ["Zn", 0.2766, 0.9144, 0.0397], ["Zn", 0.8471, 0.1158, 0.9849], ["Zn", 0.5241, 0.6964, 0.7985], ["O", 0.3103, 0.4067, 0.8661], ["O", 0.423, 0.5906, 0.7274], ["O", 0.0737, 0.466, 0.936], ["O", 0.9176, 0.6152, 0.7697], ["O", 0.5845, 0.804, 0.6956], ["Si", 0.6277, 0.7703, 0.5755], ["Zn", 0.1576, 0.2963, 0.6377], ["O", 0.3499, 0.787, 0.1288], ["Si", 0.899, 0.7222, 0.8453], ["O", 0.4345, 0.5644, 0.0727], ["O", 0.0015, 0.8509, 0.145], ["Si", 0.2875, 0.1634, 0.0446], ["O", 0.1828, 0.5662, 0.1301], ["O", 0.6526, 0.6117, 0.095], ["O", 0.6116, 0.987, 0.2002], ["Si", 0.7844, 0.1403, 0.6633], ["Zn", 0.4654, 0.922, 0.6972], ["O", 0.0509, 0.2291, 0.5311], ["O", 0.4992, 0.2448, 0.2684], ["Zn", 0.9306, 0.3372, 0.558], ["O", 0.9304, 0.2359, 0.0644], ["O", 0.1611, 0.9117, 0.3079], ["Zn", 0.9049, 0.7546, 0.2206], ["O", 0.9053, 0.8918, 0.4159], ["O", 0.8152, 0.0423, 0.1349], ["Zn", 0.0889, 0.5674, 0.5815], ["Zn", 0.5462, 0.5602, 0.6188], ["Zn", 0.2837, 0.7968, 0.3564], ["Zn", 0.0993, 0.1533, 0.4058], ["Zn", 0.7061, 0.3246, 0.9724], ["O", 0.7557, 0.8219, 0.1428], ["Zn", 0.9464, 0.3989, 0.0228], ["O", 0.704, 0.5083, 0.6933], ["Zn", 0.5866, 0.1827, 0.5118], ["O", 0.9422, 0.6074, 0.5175], ["O", 0.0439, 0.4194, 0.6555], ["Zn", 0.4742, 0.4341, 0.817], ["Si", 0.0981, 0.5121, 0.2197], ["O", 0.903, 0.8443, 0.7821], ["O", 0.8106, 0.674, 0.3219], ["O", 0.2516, 0.0544, 0.1216], ["Zn", 0.0711, 0.8828, 0.4372], ["O", 0.0098, 0.604, 0.2601], ["Zn", 0.464, 0.9077, 0.1818]]}, "run_times": ["r²SCAN and HSE06 on the channel's crystal in our DFT code (4 atoms): 11 s on 16 vCPUs (Intel Xeon).", "melt, quench and vibrations of the glass with PET-MAD, 6 runs (132 atoms): 2,754 to 3,947 s each on 4 vCPUs (AMD EPYC).", "r²SCAN relaxation of the glass in our DFT code, 6 runs (132 atoms): 155 to 936 s each on 16 vCPUs (AMD EPYC, Intel Xeon).", "levels of the glass in our DFT code, once with HSE06 and twice with dielectric-dependent PBE0, 6 runs (132 atoms): 481 to 1,036 s each on 16 vCPUs (AMD EPYC, Intel Xeon).", "melt and quench of the insulator on the channel with PET-MAD, 10 runs (320 atoms): 1,332 to 3,681 s each on 16 vCPUs (AMD EPYC).", "r²SCAN relaxation of the stack in our DFT code, 10 runs (410 atoms): 461 to 967 s each on 16 vCPUs (AMD EPYC, Intel Xeon)."]}